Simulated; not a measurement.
{"formula": "Ag6Au3Sn", "space_group": "P2_1/m", "property": "electric field gradients and quadrupole couplings", "method": {"name": "r²SCAN", "program": "dft", "known_error": "These runs use's own PAW data, which differ from the ground state's."}, "notes": ["The gradients are for atoms at rest. Vzz is the tensor's principal value of largest size. A coupling is the size of eQVzz/h, for the isotope's tabulated quadrupole moment Q (Stone, IAEA, INDC(NDS)-0833, 2021). A site's number counts its element's sites in the structure's order.", "Spin–orbit coupling is left out, which can move the gradients at and beside Au and Sn. In our tests it moved some heavy elements' by next to nothing, and Bi's in Bi₂Se₃ by over half."], "caution": "Some of these results are doubtful; see the notes after them.", "structure": {"cell": {"a": 9.282, "b": 4.172, "c": 9.305, "beta": 90.11}, "sites": [["Ag", "2e", 0.0029, 0.25, 0.259], ["Ag", "2e", 0.2013, 0.25, 0.6417], ["Ag", "2e", 0.404, 0.25, 0.0505], ["Ag", "2e", 0.5989, 0.25, 0.4524], ["Ag", "2e", 0.6924, 0.25, 0.1584], ["Ag", "2e", 0.7946, 0.25, 0.8464], ["Au", "2e", 0.3037, 0.25, 0.3501], ["Au", "2e", 0.5001, 0.25, 0.7483], ["Au", "2e", 0.8973, 0.25, 0.5494], ["Sn", "2e", 0.1115, 0.25, 0.9413]], "relaxed_in": "r²SCAN", "starting_structure": "a calculated one from the Alexandria database"}, "values": {"sites": {"Ag1": {"Vzz_1e21_V_per_m2": -0.81, "asymmetry": 0.33}, "Ag2": {"Vzz_1e21_V_per_m2": -1.44, "asymmetry": 0.52}, "Ag3": {"Vzz_1e21_V_per_m2": -1.59, "asymmetry": 0.98}, "Ag4": {"Vzz_1e21_V_per_m2": -1.91, "asymmetry": 0.57}, "Ag5": {"Vzz_1e21_V_per_m2": 0.82, "asymmetry": 0.01}, "Ag6": {"Vzz_1e21_V_per_m2": -0.71, "asymmetry": 0.87}, "Au1": {"Vzz_1e21_V_per_m2": 5.49, "asymmetry": 0.01, "Vzz_axis": "at 45° to its shortest bond (to Ag)", "isotope": "197Au", "quadrupole_coupling_size_MHz": 72.7, "highest_NQR_line_MHz": 36.3}, "Au2": {"Vzz_1e21_V_per_m2": 2.59, "asymmetry": 0.9, "Vzz_axis": "at 63° to its shortest bond (to Ag)", "isotope": "197Au", "quadrupole_coupling_size_MHz": 34.2, "highest_NQR_line_MHz": 19.3}, "Au3": {"Vzz_1e21_V_per_m2": 5.85, "asymmetry": 0.03, "Vzz_axis": "at 51° to its shortest bond (to Ag)", "isotope": "197Au", "quadrupole_coupling_size_MHz": 77.3, "highest_NQR_line_MHz": 38.7}, "Sn": {"Vzz_1e21_V_per_m2": null}}}, "ground_state": {"method": "r²SCAN", "program": "dft", "energy_above_hull_meV_per_atom": 50, "magnetic_order": "none"}, "notes_on_the_results": {"notes": ["In 10²¹ V/m², Vzz comes out as −2.3 (asymmetry 0.65) at Sn. That isn't given as a value, since it changes much with the k-points.", "At Au2, a coarser mesh of k-points changes the gradient by 9%.", "By Löwdin's projections in the DFT code, Au1's d orbitals hold 9.80 electrons, and dxy + dx²−y² − (dxz + dyz)/2 − dz² is −0.01, with z along the axis of Vzz; Au2's d orbitals hold 9.80 electrons, and dxy + dx²−y² − (dxz + dyz)/2 − dz² is −0.01, with z along the axis of Vzz; Au3's d orbitals hold 9.80 electrons, and dxy + dx²−y² − (dxz + dyz)/2 − dz² is 0.00, with z along the axis of Vzz. These counts move charge from anions to cations, so they compare only between sites with like neighbours, and to about 0.03 electron. A positive imbalance makes Vzz more positive, but uneven p orbitals, which aren't counted, often outweigh it.", "The gradient at Au1, Au2 and Au3 is less sure than the known error says. Those of linear gold(I) were 11 to 38% too small, and those of square-planar gold(III) up to 1.9 mm/s off, most of all where the measured one is near zero.", "At Ag1, Ag2, Ag3, Ag4, Ag5 and Ag6, a coarser mesh of k-points may change the gradient by up to a quarter, or by 0.04 × 10²¹ V/m² where it is small.", "Where the asymmetry is near 1, Vzz's sign and axis say little."]}, "run_times": {"this_property": ["r²SCAN single point with electric field gradients (20 atoms, 500 k-points): 72 s on 16 vCPUs (Intel Xeon).", "r²SCAN single point with electric field gradients on a coarser k-mesh as a check (20 atoms, 252 k-points): 69 s on 16 vCPUs (Intel Xeon).", "r²SCAN single point (20 atoms, 252 k-points): 1.9 min on 16 vCPUs (Intel Xeon).", "Together these used 68 vCPU-minutes."]}}